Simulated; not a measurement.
{"formula": "Ga2Te5", "space_group": "Cc", "property": "electronic permittivity and Born charges", "method": {"name": "HSE06 perturbation theory, with the ions held, on the structure from r²SCAN+rVV10", "program": "dft", "known_error": "In our tests of HSE06 on 19 crystals without moments, the electronic permittivity was typically 2% from the measured one, and at worst 35% too low."}, "notes": ["The structure's stability wasn't tested in HSE06.", "The values leave out spin–orbit coupling.", "The remaining notes are on the crystal's structure and ground state.", "Without spin–orbit coupling, a narrow gap in r²SCAN+rVV10 of a compound of Sb, Te, Hg or Tl can be too wide as well as too narrow."], "caution": "Some of these results are doubtful; see the notes after them.", "values": {"electronic_permittivity": null, "refractive_index": null, "principal_refractive_indices": null, "birefringence": null, "reflectance_below_the_gap": null, "electronic_polarisability_Å3_per_formula_unit": null, "electronic_permittivity_tensor": null, "born_charges_e": null}, "structure": {"cell": {"a": 4.163, "b": 16.073, "c": 13.542, "beta": 90.15}, "sites": [["Ga", "4a", 0, 0.0042, 0], ["Ga", "4a", 0.0011, 0.3869, 0.6572], ["Te", "4a", 0.0011, 0.3083, 0.0809], ["Te", "4a", 0.001, 0.2391, 0.731], ["Te", "4a", 0.0014, 0.0139, 0.1981], ["Te", "4a", 0.4987, 0.3558, 0.9294], ["Te", "4a", 0.4996, 0.1031, 0.9584]], "relaxed_in": "r²SCAN+rVV10", "starting_structure": "a calculated one from the Open Quantum Materials Database"}, "ground_state": {"method": "r²SCAN+rVV10", "program": "dft", "energy_above_hull_meV_per_atom": 8, "magnetic_order": "none"}, "notes_on_the_results": {"notes": ["Those differ slightly, which adds to the error of any difference between the runs, and can by itself fail a check.", "The numbers that follow are only as calculated, and are too unsure to count as results. The response to a field didn't converge with the k-points of our usual mesh, and no finer one was run.", "Electronic permittivity ε∞, with the ions held: 8.66 along b, and from 9.25 to 15.65 in the plane of a and c, with a mean of 11.19. Well below the gap and above the vibrations, the mean gives a refractive index of 3.345, and the birefringence is 1.013. Light that passes straight through the layers has indices of 2.943 and 3.956, which differ by 1.013.", "Born charges in e, as means over directions, with their range over an element's sites: Ga +2.31 to +2.40, Te −2.89 to +3.74.", "Where the gap without exact exchange is narrow or closed, as it is here, HSE06's electronic permittivity can be far off.", "The remaining notes are on the crystal's structure and ground state.", "The crystal's structure is within 0.1 Å of space group Cmc2_1.", "The crystal lies 8 meV per atom above another structure of this formula, one from the Materials Project in space group I4/m."]}, "run_times": {"this_property": ["HSE06 single point (14 atoms, 20 k-points): 83 s on 16 vCPUs (Intel Xeon).", "HSE06 DFPT permittivity and Born charges with their ground state (14 atoms, 20 k-points): 37 min on 32 vCPUs (Intel Xeon).", "r²SCAN DFPT permittivity and Born charges with their ground state (14 atoms, 20 k-points): 3.7 min on 16 vCPUs (Intel Xeon).", "r²SCAN DFPT permittivity and Born charges with their ground state (14 atoms, 81 k-points, 144-point k-mesh for the density and further k-points of its own for the field's response): 4.2 min on 16 vCPUs (AMD EPYC).", "Together these used 22 vCPU-hours."]}}